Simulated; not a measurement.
{"capacitor": "A film of tetragonal (P4mm) BaTiO₃ (001), 17 cation planes thick, ending in TiO₂, at the polar bulk's lattice, on SrO-ended SrRuO₃(001) and under Pt(001)", "model": "It's a periodic stack at 0 K, which starts as one domain with abrupt, coherent interfaces, though the search may move their outermost anions. The two electrodes' slabs touch across the cell's boundary, which shorts the capacitor. The cell's area is 15.7 Å², each plane has 1 of the film's cations, and the electrodes are strained onto it. All but three planes at each face of the film move sideways as one, so in its middle the octahedra can't tilt, nor the film polarise in its plane. Each electrode is centred on the fourfold axis of a simple perovskite's cell, and the stack is held to whatever symmetry it has.", "method": "Plane-wave PAW DFT in VASP 6.6.1 at 520 eV, with 6 irreducible k-points, Gaussian smearing of 0.15 eV and no spin. For each face the learned potential PET-MAD proposed structures, from the registries that keep a simple perovskite's fourfold axis, at one orientation of the electrode. PET-MAD alone chose the two electrodes' registry on each other. The whole stack's atoms and its third cell vector were then relaxed in r²SCAN+rVV10, with PET-MAD proposing the steps. Every other method is a single point on that structure. A barrier is the distance from the Fermi level to the film's band edge, extrapolated to its outermost cations along the straight line of the electrostatic potential at its middle's atoms, whose slope is the field. In a polar (001) fluorite that line is fitted with a tail from each face, which falls to 31% a plane, so its field is the one that the middle would have without the faces' distortions. r²SCAN+rVV10's edges are those of a crystal that repeats the film's middle, on a Γ-centred mesh and without spin–orbit coupling. Each other method's edges are those, moved by its difference from r²SCAN+rVV10 in the bulk. r²SCAN+rVV10, PBEsol, LDA and RPBE, whose gaps are too small, are each self-consistent in the whole stack, as is TASK, whose gap is wider. The values with HSE06's edges keep r²SCAN+rVV10's potential and Fermi level in the stack. The polarisation is the Berry phase of the crystal that repeats the middle, and the displacement field adds the electrons' response to the film's field, by PBEsol's optical permittivity. A layer's offset is null where it lacks a fifth or more of the bulk's anions. A contact is a pair within 1.2 times the sum of its covalent radii, and isn't a bond where anions lie between two metals.", "known_errors": "These ideal interfaces miss our marks against measured ones, which are rough, oxidised and full of defects. Our 52 barriers with HSE06's edges are a mean of 0.6 eV (28%) off, counting three that we couldn't calculate as wholly wrong, and their changes between electrodes 0.47 eV (94%), with 71% of signs right. In GaN the Fermi level always came out too near the valence band, by up to 1.2 eV. In our own tests, HSE06 in the whole stack differed from its edges alone by a mean of 0.15 eV, and by up to 0.7 (25%). An electrode twice as thick moved two stacks' barriers by up to 0.07 eV (3%), and Quantum ESPRESSO matched VASP's PBEsol barriers to a mean of 0.01 eV (under 1%). The barriers' changes on switching also miss our mark. Eight are a mean of 0.7 eV (130%) from measured ones, which is worse than guessing no change. SrRuO₃'s screening length on BaTiO₃ is 2.1 and 3.4 times two measured ones. An electrode twice as thick moved two stacks' changes by 0.05 eV (14 and 10%). Faces of nearly the same energy can have very different barriers, and the search can miss a lower one. Between HfO₂, Hf₀.₅Zr₀.₅O₂ and ZrO₂ on one electrode, beyond the usual shift between those films, 30% of the barriers differed by over 0.25 eV (14% of their mean), and the worst by 2.5 eV, which can reverse the change on switching. So such a difference may come from the face that was found, and not from the film or electrode.", "numerical_checks": {"polarised_upwards": "The relaxation took 12 DFT points, and left a largest force of 0.012 eV/Å. A single point with spin ended with moments of up to 1.60 µB, on Ru, and an energy 0.981 eV a cell lower. A finer k-mesh moves PBEsol's barriers by up to 0.015 eV (0.8% of its gap), and the voltage across the film from 0.251 to 0.227 V (by 10%). Spin moves r²SCAN+rVV10's barriers by up to 0.057 eV (2.6% of its gap), and the voltage across the film from 0.184 to 0.250 V (by 36%).", "polarised_downwards": "The relaxation took 9 DFT points, and left a largest force of 0.052 eV/Å. A single point with spin ended with moments of up to 1.60 µB, on Ru, and an energy 0.966 eV a cell lower. A finer k-mesh moves PBEsol's barriers by up to 0.024 eV (1.3% of its gap), and the voltage across the film from 0.261 to 0.231 V (by 12%). Spin moves r²SCAN+rVV10's barriers by up to 0.053 eV (2.4% of its gap), and the voltage across the film from 0.199 to 0.260 V (by 31%)."}, "doubts": ["Some of these results are doubtful; see the notes after them."], "the_film's_bulk": {"lattice": "stress-free", "atoms_in_its_cell": 5, "that_cell's_r²SCAN+rVV10_edges_A": [3.965, 3.965, 4.061], "angles_deg": [90.0, 90.0, 90.0], "gaps_eV": {"r²SCAN+rVV10": 2.23, "PBEsol": 1.83, "LDA": 1.78, "RPBE": 1.91, "TASK": 2.62, "HSE06": 3.33}, "the_polar_phase's_r²SCAN+rVV10_polarisation_across_the_film_uC_per_cm2": 34.4, "its_PBEsol_optical_permittivity": 5.65}, "the_bottom_electrode": {"crystal": "cubic perovskite SrRuO₃", "face": "SrO-ended SrRuO₃(001)", "r²SCAN+rVV10_bulk_a_b_c_A": [3.919, 3.919, 3.919], "principal_strains_to_fit_the_film_percent": [1.2, 1.2], "atomic_planes": 7, "atoms_in_its_first_plane": {"Sr": 1, "O": 1}}, "the_top_electrode": {"crystal": "fcc Pt", "face": "Pt(001)", "r²SCAN+rVV10_bulk_a_b_c_A": [3.935, 3.935, 3.935], "principal_strains_to_fit_the_film_percent": [0.8, 0.8], "atomic_planes": 5, "atoms_in_its_first_plane": {"Pt": 2}}, "polarised_upwards": {"outcome": "Its polarisation reversed.", "between_the_outermost_cation_planes_A": 32.38, "barriers_at_the_bottom_and_top_eV": {"HSE06's edges on r²SCAN+rVV10's line-up": {"for_electrons": [0.6, 0.78], "for_holes": [2.73, 2.55]}, "r²SCAN+rVV10": {"for_electrons": [0.21, 0.39], "for_holes": [2.02, 1.83]}, "PBEsol": {"for_electrons": [0.02, 0.27], "for_holes": [1.8, 1.55]}, "LDA": {"for_electrons": [-0.01, 0.25], "for_holes": [1.79, 1.53]}, "RPBE": {"for_electrons": [0.07, 0.31], "for_holes": [1.84, 1.6]}, "TASK": {"for_electrons": [0.32, 0.54], "for_holes": [2.3, 2.08]}, "PBEsol_on_a_finer_k-mesh": {"for_electrons": [0.04, 0.27], "for_holes": [1.78, 1.56]}, "r²SCAN+rVV10_with_spin": {"for_electrons": [0.15, 0.4], "for_holes": [2.07, 1.82]}}, "upward_field_in_the_film_MV_per_cm": {"r²SCAN+rVV10": 0.6, "PBEsol": 0.8, "LDA": 0.8, "RPBE": 0.7, "TASK": 0.7}, "r²SCAN+rVV10_in_the_middle": {"upward_polarisation_of_its_structure_at_no_field_uC_per_cm2": -32.0, "upward_displacement_field_uC_per_cm2": -31.7, "strain_across_the_film_percent": -0.3}, "r²SCAN+rVV10_cation_planes_from_the_bottom": {"height_A": [0.0, 2.06, 4.03, 6.11, 8.07, 10.16, 12.12, 14.21, 16.17, 18.27, 20.23, 22.31, 24.27, 26.36, 28.32, 30.4, 32.38], "cations'_offset_above_their_layer's_anions_A": [-0.09, -0.12, -0.13, -0.11, -0.13, -0.11, -0.13, -0.11, -0.13, -0.11, -0.13, -0.11, -0.13, -0.12, -0.13, -0.12, -0.04], "that_offset_in_the_bulk_A": [0.14, 0.13, 0.14, 0.13, 0.14, 0.13, 0.14, 0.13, 0.14, 0.13, 0.14, 0.13, 0.14, 0.13, 0.14, 0.13, 0.14], "states_at_the_Fermi_level_per_eV_and_cation": [0.067, 0.0011, 0.0048, 2.9e-05, 0.00038, 2e-06, 3.1e-05, 1.9e-07, 5.1e-06, 3.5e-07, 2.9e-05, 5.4e-06, 0.00038, 0.00019, 0.0075, 0.0086, 0.093], "cations'_mean_Bader_charge_e": [2.28, 1.56, 2.29, 1.56, 2.29, 1.56, 2.29, 1.56, 2.29, 1.56, 2.29, 1.56, 2.29, 1.56, 2.29, 1.57, 2.18]}, "r²SCAN+rVV10_interfaces": {"bottom": {"outermost_cations_to_the_electrode's_first_plane_A": 1.88, "that_plane's_buckling_A": 0.12, "outermost_non-metals'_heights_beyond_those_cations_A": {"O": [-0.09, -0.09]}, "contacts_from_the_film_to_the_electrode": [{"pair": "Ti–O", "per_nm2": 6.4, "shortest_and_mean_A": [1.82, 1.82]}, {"pair": "O–Sr", "per_nm2": 25.4, "shortest_and_mean_A": [2.84, 2.84]}, {"pair": "Ti–Sr", "per_nm2": 25.4, "shortest_and_mean_A": [3.41, 3.41]}, {"pair": "Ba–Sr", "per_nm2": 6.4, "shortest_and_mean_A": [3.99, 3.99]}], "Bader_charge_of_the_electrode's_nearer_half_e_per_nm2": 0.63, "outermost_non-metals'_mean_Bader_charges_e": {"O": -1.32}, "search": "Of 2 structures relaxed on PET-MAD, no other was distinct and low enough to try in DFT."}, "top": {"outermost_cations_to_the_electrode's_first_plane_A": 2.15, "that_plane's_buckling_A": 0.0, "outermost_non-metals'_heights_beyond_those_cations_A": {"O": [0.04, 0.04]}, "contacts_from_the_film_to_the_electrode": [{"pair": "O–Pt", "per_nm2": 12.7, "shortest_and_mean_A": [2.11, 2.11]}, {"pair": "Ti–Pt", "per_nm2": 25.4, "shortest_and_mean_A": [2.93, 2.93]}], "Bader_charge_of_the_electrode's_nearer_half_e_per_nm2": 0.4, "outermost_non-metals'_mean_Bader_charges_e": {"O": -1.14}, "search": "Of 4 structures relaxed on PET-MAD, no other was distinct and low enough to try in DFT."}}, "r²SCAN+rVV10_structure": {"formula": "Ti9O36Ba8Pt10Sr4Ru3", "cell_A": [[3.965, 0.0, 0.0], [0.0, 3.965, 0.0], [0.0, 0.0, 58.571]], "atoms_x_y_z_A": "O 1.98 1.98 -13.50; Sr 0.00 0.00 -13.48; Ru 1.98 1.98 -11.63; O 0.00 1.98 -11.58; O 1.98 0.00 -11.58; Sr 0.00 0.00 -9.66; O 1.98 1.98 -9.63; Ru 1.98 1.98 -7.72; O 0.00 1.98 -7.70; O 1.98 0.00 -7.70; Sr 0.00 0.00 -5.81; O 1.98 1.98 -5.77; Ru 1.98 1.98 -3.83; O 0.00 1.98 -3.76; O 1.98 0.00 -3.76; Sr 0.00 0.00 -1.94; O 1.98 1.98 -1.82; Ti 1.98 1.98 0.00; O 1.98 0.00 0.09; O 0.00 1.98 0.09; Ba 0.00 0.00 2.06; O 1.98 1.98 2.18; Ti 1.98 1.98 4.03; O 1.98 0.00 4.15; O 0.00 1.98 4.15; Ba 0.00 0.00 6.11; O 1.98 1.98 6.23; Ti 1.98 1.98 8.07; O 1.98 0.00 8.20; O 0.00 1.98 8.20; Ba 0.00 0.00 10.16; O 1.98 1.98 10.28; Ti 1.98 1.98 12.12; O 1.98 0.00 12.25; O 0.00 1.98 12.25; Ba 0.00 0.00 14.21; O 1.98 1.98 14.33; Ti 1.98 1.98 16.17; O 1.98 0.00 16.30; O 0.00 1.98 16.30; Ba 0.00 0.00 18.27; O 1.98 1.98 18.38; Ti 1.98 1.98 20.23; O 1.98 0.00 20.36; O 0.00 1.98 20.36; Ba 0.00 0.00 22.31; O 1.98 1.98 22.43; Ti 1.98 1.98 24.27; O 1.98 0.00 24.40; O 0.00 1.98 24.40; Ba 0.00 0.00 26.36; O 1.98 1.98 26.48; Ti 1.98 1.98 28.32; O 1.98 0.00 28.45; O 0.00 1.98 28.45; Ba 0.00 0.00 30.40; O 1.98 1.98 30.52; Ti 1.98 1.98 32.38; O 1.98 0.00 32.42; O 0.00 1.98 32.42; Pt 1.98 0.00 34.53; Pt 0.00 1.98 34.53; Pt 1.98 1.98 36.53; Pt 0.00 0.00 36.54; Pt 1.98 0.00 38.47; Pt 0.00 1.98 38.47; Pt 0.00 0.00 40.39; Pt 1.98 1.98 40.41; Pt 1.98 0.00 42.32; Pt 0.00 1.98 42.32"}}, "polarised_downwards": {"outcome": "It stays polar, with 95% of the bulk's polarisation across its middle.", "between_the_outermost_cation_planes_A": 32.43, "barriers_at_the_bottom_and_top_eV": {"HSE06's edges on r²SCAN+rVV10's line-up": {"for_electrons": [0.57, 0.77], "for_holes": [2.76, 2.56]}, "r²SCAN+rVV10": {"for_electrons": [0.17, 0.37], "for_holes": [2.05, 1.85]}, "PBEsol": {"for_electrons": [0.0, 0.26], "for_holes": [1.82, 1.56]}, "LDA": {"for_electrons": [-0.03, 0.23], "for_holes": [1.81, 1.54]}, "RPBE": {"for_electrons": [0.04, 0.29], "for_holes": [1.86, 1.61]}, "TASK": {"for_electrons": [0.29, 0.53], "for_holes": [2.33, 2.09]}, "PBEsol_on_a_finer_k-mesh": {"for_electrons": [0.02, 0.25], "for_holes": [1.8, 1.57]}, "r²SCAN+rVV10_with_spin": {"for_electrons": [0.12, 0.38], "for_holes": [2.1, 1.84]}}, "upward_field_in_the_film_MV_per_cm": {"r²SCAN+rVV10": 0.6, "PBEsol": 0.8, "LDA": 0.8, "RPBE": 0.8, "TASK": 0.7}, "r²SCAN+rVV10_in_the_middle": {"upward_polarisation_of_its_structure_at_no_field_uC_per_cm2": -32.6, "upward_displacement_field_uC_per_cm2": -32.3, "strain_across_the_film_percent": -0.1}, "r²SCAN+rVV10_cation_planes_from_the_bottom": {"height_A": [0.0, 2.06, 4.03, 6.12, 8.08, 10.17, 12.14, 14.23, 16.19, 18.29, 20.25, 22.34, 24.3, 26.4, 28.37, 30.45, 32.43], "cations'_offset_above_their_layer's_anions_A": [-0.1, -0.12, -0.13, -0.12, -0.13, -0.12, -0.13, -0.12, -0.13, -0.12, -0.13, -0.12, -0.13, -0.12, -0.13, -0.12, -0.05], "that_offset_in_the_bulk_A": [-0.14, -0.13, -0.14, -0.13, -0.14, -0.13, -0.14, -0.13, -0.14, -0.13, -0.14, -0.13, -0.14, -0.13, -0.14, -0.13, -0.14], "states_at_the_Fermi_level_per_eV_and_cation": [0.067, 0.0011, 0.0049, 3e-05, 0.0004, 2.1e-06, 3.4e-05, 2.1e-07, 5.6e-06, 3.4e-07, 2.8e-05, 5.2e-06, 0.00036, 0.00018, 0.0072, 0.0086, 0.093], "cations'_mean_Bader_charge_e": [2.28, 1.56, 2.29, 1.56, 2.29, 1.56, 2.29, 1.56, 2.29, 1.56, 2.29, 1.56, 2.29, 1.56, 2.29, 1.57, 2.18]}, "r²SCAN+rVV10_interfaces": {"bottom": {"outermost_cations_to_the_electrode's_first_plane_A": 1.88, "that_plane's_buckling_A": 0.12, "outermost_non-metals'_heights_beyond_those_cations_A": {"O": [-0.1, -0.1]}, "contacts_from_the_film_to_the_electrode": [{"pair": "Ti–O", "per_nm2": 6.4, "shortest_and_mean_A": [1.81, 1.81]}, {"pair": "O–Sr", "per_nm2": 25.4, "shortest_and_mean_A": [2.84, 2.84]}, {"pair": "Ti–Sr", "per_nm2": 25.4, "shortest_and_mean_A": [3.41, 3.41]}, {"pair": "Ba–Sr", "per_nm2": 6.4, "shortest_and_mean_A": [4.0, 4.0]}], "Bader_charge_of_the_electrode's_nearer_half_e_per_nm2": 0.6, "outermost_non-metals'_mean_Bader_charges_e": {"O": -1.32}, "search": "Of 2 structures relaxed on PET-MAD, no other was distinct and low enough to try in DFT."}, "top": {"outermost_cations_to_the_electrode's_first_plane_A": 2.16, "that_plane's_buckling_A": 0.0, "outermost_non-metals'_heights_beyond_those_cations_A": {"O": [0.05, 0.05]}, "contacts_from_the_film_to_the_electrode": [{"pair": "O–Pt", "per_nm2": 12.7, "shortest_and_mean_A": [2.11, 2.11]}, {"pair": "Ti–Pt", "per_nm2": 25.4, "shortest_and_mean_A": [2.93, 2.93]}], "Bader_charge_of_the_electrode's_nearer_half_e_per_nm2": 0.39, "outermost_non-metals'_mean_Bader_charges_e": {"O": -1.14}, "search": "Of 4 structures relaxed on PET-MAD, no other was distinct and low enough to try in DFT."}}, "r²SCAN+rVV10_structure": {"formula": "Ti9O36Ba8Sr4Ru3Pt10", "cell_A": [[3.965, 0.0, 0.0], [0.0, 3.965, 0.0], [0.0, 0.0, 58.582]], "atoms_x_y_z_A": "O 1.98 1.98 -13.49; Sr 0.00 0.00 -13.45; Ru 1.98 1.98 -11.61; O 0.00 1.98 -11.56; O 1.98 0.00 -11.56; Sr 0.00 0.00 -9.65; O 1.98 1.98 -9.63; Ru 1.98 1.98 -7.72; O 0.00 1.98 -7.69; O 1.98 0.00 -7.69; Sr 0.00 0.00 -5.80; O 1.98 1.98 -5.77; Ru 1.98 1.98 -3.83; O 0.00 1.98 -3.75; O 1.98 0.00 -3.75; Sr 0.00 0.00 -1.94; O 1.98 1.98 -1.81; Ti 1.98 1.98 0.00; O 1.98 0.00 0.10; O 0.00 1.98 0.10; Ba 0.00 0.00 2.06; O 1.98 1.98 2.18; Ti 1.98 1.98 4.03; O 1.98 0.00 4.16; O 0.00 1.98 4.16; Ba 0.00 0.00 6.12; O 1.98 1.98 6.23; Ti 1.98 1.98 8.08; O 1.98 0.00 8.21; O 0.00 1.98 8.21; Ba 0.00 0.00 10.17; O 1.98 1.98 10.29; Ti 1.98 1.98 12.14; O 1.98 0.00 12.27; O 0.00 1.98 12.27; Ba 0.00 0.00 14.23; O 1.98 1.98 14.35; Ti 1.98 1.98 16.19; O 1.98 0.00 16.32; O 0.00 1.98 16.32; Ba 0.00 0.00 18.29; O 1.98 1.98 18.41; Ti 1.98 1.98 20.25; O 1.98 0.00 20.38; O 0.00 1.98 20.38; Ba 0.00 0.00 22.34; O 1.98 1.98 22.46; Ti 1.98 1.98 24.30; O 1.98 0.00 24.44; O 0.00 1.98 24.44; Ba 0.00 0.00 26.40; O 1.98 1.98 26.52; Ti 1.98 1.98 28.37; O 1.98 0.00 28.50; O 0.00 1.98 28.50; Ba 0.00 0.00 30.45; O 1.98 1.98 30.57; Ti 1.98 1.98 32.43; O 1.98 0.00 32.48; O 0.00 1.98 32.48; Pt 1.98 0.00 34.60; Pt 0.00 1.98 34.60; Pt 1.98 1.98 36.59; Pt 0.00 0.00 36.60; Pt 1.98 0.00 38.53; Pt 0.00 1.98 38.53; Pt 0.00 0.00 40.45; Pt 1.98 1.98 40.48; Pt 1.98 0.00 42.38; Pt 0.00 1.98 42.38"}}, "notes_on_the_results": {"doubts": ["With the film polarised upwards, it didn't keep its starting state throughout. Its polarisation reversed.", "With the film polarised upwards, spin moves r²SCAN+rVV10's barriers by up to 0.057 eV (2.6% of its gap), and the voltage across the film from 0.184 to 0.250 V (by 36%).", "With the film polarised upwards, in r²SCAN+rVV10 a band edge at a face is within 0.3 eV of the Fermi level or past it, so carriers may spill into the film and screen it more than they would with the true gap.", "With the film polarised downwards, spin moves r²SCAN+rVV10's barriers by up to 0.053 eV (2.4% of its gap), and the voltage across the film from 0.199 to 0.260 V (by 31%).", "With the film polarised downwards, in r²SCAN+rVV10 a band edge at a face is within 0.3 eV of the Fermi level or past it, so carriers may spill into the film and screen it more than they would with the true gap."]}, "run_times": ["r²SCAN+rVV10 relaxation of the film's bulk crystal in VASP (5 atoms): 494 s on 32 vCPUs (AMD EPYC).", "r²SCAN+rVV10, PBEsol, LDA, RPBE, TASK band edges of the film's bulk crystal in VASP (5 atoms): 51 s on 32 vCPUs (AMD EPYC).", "HSE06 band edges of the film's bulk crystal in VASP (5 atoms): 881 s on 32 vCPUs (AMD EPYC).", "r²SCAN+rVV10 Berry phases and PBEsol optical permittivity of the film's bulk crystal in VASP (5 atoms): 1,003 s on 32 vCPUs (AMD EPYC).", "r²SCAN+rVV10 relaxation of an electrode's bulk crystal in VASP, 2 runs (4 to 5 atoms): 309 to 482 s each on 16 vCPUs (AMD EPYC).", "search for an interface's structure with the learned potential PET-MAD, 4 runs (28 to 35 atoms): 26 to 37 s each on 8 vCPUs (AMD EPYC).", "search for the contact between two electrodes with the learned potential PET-MAD (27 atoms): 69 s on 32 vCPUs (Intel Xeon).", "first relaxation of a capacitor with the learned potential PET-MAD, 2 runs (70 atoms): 11 to 12 s each on 8 vCPUs (AMD EPYC).", "r²SCAN+rVV10 relaxation of a capacitor in VASP, with steps from PET-MAD, 3 runs (70 atoms): 2,263 to 3,068 s each on 32 vCPUs (AMD EPYC).", "r²SCAN+rVV10 single point of a capacitor in VASP, with Bader charges by critic2, 2 runs (70 atoms): 730 to 845 s each on 32 vCPUs (AMD EPYC).", "PBEsol, LDA, RPBE single points of a capacitor in VASP, 2 runs (70 atoms): 619 to 680 s each on 32 vCPUs (AMD EPYC).", "PBEsol single point of a capacitor in VASP, 2 runs (70 atoms): 464 to 519 s each on 32 vCPUs (Intel Xeon).", "r²SCAN+rVV10 single point of a capacitor with spin in VASP, 2 runs (70 atoms): 2,429 to 2,498 s each on 32 vCPUs (AMD EPYC, Intel Xeon).", "TASK single point of a capacitor in VASP, 2 runs (70 atoms): 614 to 674 s each on 32 vCPUs (AMD EPYC).", "r²SCAN+rVV10 band edges and Berry phase of a crystal that repeats the film's middle in VASP, 2 runs (5 atoms): 78 to 170 s each on 32 vCPUs (AMD EPYC, Intel Xeon)."]}